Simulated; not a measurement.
{"formula": "Sc6Co16Si7", "space_group": "Fm-3m", "property": "orbital make-up of the electronic states", "method": {"name": "r²SCAN, with Löwdin's projections of the states", "program": "our DFT code", "known_error": "In our tests on 61 crystals, our DFT code and VASP agreed within 0.05 eV on a centre and 1 point on a share nine times in ten, but another choice of orbitals often changes a share by 10 to 60% of itself, and typically moves a centre by 0.1 eV, or by 0.3 for an early metal's d and 0.7 for a metal's p."}, "notes": ["Our DFT code projects the states on free atoms' orbitals, made orthogonal by Löwdin's method, and our own script averages over energy, so counts and shares are approximate.", "A shell's centre is the mean energy of the middle 80% of its filled states, over all its element's atoms, and its marks are the means around their 10% and 90% points. Its count includes its share of the bonds, so a formally empty shell has one too.", "Energies are from the Fermi level, and states are counted down to −12 eV, or −17 for Sc 3d and Si 3p. A shell may have gaps between its marks, so its centre is a mean and needn't be a level. Weight in a distant band can pull a mark far out, and the centre too.", "Densities of states are of both spins, and are converged to about 5%, except beside narrow peaks and in dips. Those at the Fermi level are averaged over about 0.1 eV, so beside a steep edge they take in its tail.", "The rest of the states lies in shells that aren't named, such as most elements' outer s, or in no orbital, as between the atoms. Most metals' empty p shells aren't projected on, so their neighbours' counts and shares take in part of that weight.", "The d shell of Sc is wide enough to take in part of the neighbours' states, so its weight in the filled states and at the Fermi level can be too high.", "The remaining notes are on the crystal's structure and ground state.", "r²SCAN can give a metal moments that are too large, or that the real one lacks, and can choose the wrong order."], "structure": {"cell": {"a": 11.363}, "sites": [["Sc", "24e", 0.2838, 0, 0], ["Co", "32f", 0.1205, 0.1205, 0.1205], ["Co", "32f", 0.3266, 0.3266, 0.3266], ["Si", "4a", 0, 0, 0], ["Si", "24d", 0, 0.25, 0.25]], "relaxed_in": "r²SCAN", "starting_structure": "a calculated one from the Materials Project"}, "values": {"filled_shells": {"Sc 3d": {"electrons_per_atom": 1.9, "centre_eV": -2.01, "lower_mark_eV": -5.9, "upper_mark_eV": -0.3}, "Co 3d": {"electrons_per_atom": 7.9, "centre_eV": -1.96, "lower_mark_eV": -4.1, "upper_mark_eV": -0.5}, "Si 3p": {"electrons_per_atom": 3.2, "centre_eV": -4.04, "lower_mark_eV": -6.0, "upper_mark_eV": -1.2}}, "states_at_the_fermi_level_per_eV_per_atom": 0.67, "mean_states_per_eV_per_atom_in_ranges_from_the_fermi_level": {"−1.5 to 0 eV": 1.47, "−0.3 to 0 eV": 0.89, "0 to 0.3 eV": 0.44, "0 to 1.5 eV": 0.61}, "shares_at_the_fermi_level_percent": {"Co 3d": 58, "Sc 3d": 17, "Si 3p": 10, "the rest": 14}, "states_at_the_fermi_level_per_eV_per_atom_of_its_element": {"Sc 3d": 0.56, "Co 3d": 0.71, "Si 3p": 0.29}}, "ground_state": {"method": "r²SCAN", "program": "our DFT code", "energy_above_hull_meV_per_atom": 0, "magnetic_order": "antiferromagnetic"}, "notes_on_the_results": {"notes": ["Within 1.5 eV of the Fermi level the density of states, per eV and atom and averaged over about 0.1 eV, is highest (2.50) at −1.40 eV. It stays above half of that from −1.88 to −1.18 eV, which reaches beyond those 1.5 eV. Within 1.5 eV of the Fermi level it is lowest (0.29) at +0.35 eV."]}, "run_times": {"this_property": ["Our DFT code, r²SCAN single point with density of states (29 atoms, 6×6×6 k-mesh, 10×10×10 k-mesh for the density of states, spin-polarised): 3.0 min on 16 vCPUs (AMD EPYC)."]}}